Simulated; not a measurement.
{"formula": "CaMo2O4", "space_group": "Cmcm", "property": "band gap and magnetic moments under pressure", "method": {"name": "r²SCAN+U (U = 2.7 eV on Mo), from cells of slightly less and more volume with the shape and atoms relaxed, at 0 K", "program": "dft", "known_error": "In our tests of r²SCAN on nine mostly stiff crystals without moments, the gap's dE/d ln V was on average 1.0 eV from the measured one and its dE/dP 7 meV per GPa, though a soft crystal's error per GPa can be many times that, and those tests say nothing of a magnet's slopes."}, "notes": ["The remaining notes are on the crystal's structure and ground state.", "The gap in r²SCAN+U may be too narrow, but a U on Mo or W can also open a gap in a crystal that is really a metal.", "r²SCAN+U can choose the wrong magnetic order, or give one to a crystal that really has none."], "caution": "Some of these results are doubtful; see the notes after them.", "structure": {"cell": {"a": 3.128, "b": 10.342, "c": 10.38}, "sites": [["Ca", "4c", 0, 0.1157, 0.25], ["Mo", "8f", 0, 0.3685, 0.0698], ["O", "4a", 0, 0, 0], ["O", "4c", 0, 0.457, 0.25], ["O", "8f", 0, 0.2673, 0.6121]], "relaxed_in": "r²SCAN+U (U = 2.7 eV on Mo)", "starting_structure": "a calculated one from the Materials Project"}, "values": {"gap_slope_with_pressure_meV_per_GPa": 2.3, "gap_slope_with_log_volume_eV": -0.39, "least_direct_gap_slope_with_log_volume_eV": -0.18, "log_moment_slope_with_log_volume": 0.34, "hydrostatic_bulk_modulus_GPa": 170}, "ground_state": {"method": "r²SCAN+U", "program": "dft", "energy_above_hull_meV_per_atom": 31, "band_gap_eV": 3.17, "magnetic_order": "antiferromagnetic"}, "notes_on_the_results": {"notes": ["With 2% less and more volume (steps of 0.02 in ln V), and the shape and atoms relaxed, in the same magnetic order, the pressure changes by +3.55 and −3.24 GPa, which is a bulk modulus of 170 GPa. Each 1% of volume changes a by 0.36%, b by 0.27% and c by 0.37%.", "The r²SCAN+U gap changes by +6 meV when squeezed and by −9 meV when stretched, so dE/d ln V is −0.39 eV and dE/dP is 2.3 meV per GPa.", "The least direct gap changes by +1 meV when squeezed and by −6 meV when stretched, so its dE/d ln V is −0.18 eV and its dE/dP is 1.0 meV per GPa. The two sides differ, so that slope is rough.", "The integral of the spin density's size, which is 0.80 μB per atom, changes by −0.69% when squeezed and by +0.67% when stretched, so d ln m/d ln V is 0.34.", "A slope of under 1 eV in the volume is within the method's error, so even its sign is unsure.", "The remaining notes are on the crystal's structure and ground state.", "The crystal lies 31 meV per atom above another structure of this formula, one from the Materials Project in space group Pnma.", "In its magnetic order, a distortion strains the crystal by up to 0.3% and shifts atoms by up to 0.02 Å, which is averaged out in the structure that is given.", "A U works against bonds between atoms of Mo or W, and favours moments in their place. In this crystal, atoms of Mo or W have moments, and their polyhedra share edges or faces. Not all such neighbours really bond. But if these do, their moments, their couplings and the gap may be false, and a form with shorter bonds may be more stable. An oxide may also seem much more stable than it is: of 36 with such moments, the U lowered the energy above the hull in 28, and by over 100 meV per atom in 11."]}, "run_times": {"this_property": ["r²SCAN+U relaxation in a fixed cell, 7 runs (28 atoms, 126 k-points, spin-polarised): from 33 s (1 step) to 95 s (4 steps) on 16 vCPUs (Intel Xeon), summing to 8.0 min.", "r²SCAN+U single point with band energies, 3 runs (28 atoms, 126 k-points, spin-polarised): from 52 s (bands at 38 k-points) to 72 s (bands at 51 k-points) on 16 vCPUs (Intel Xeon), summing to 3.2 min.", "Together these used 3.0 vCPU-hours."]}}